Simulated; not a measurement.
{"formula": "RbCd2Cl5", "space_group": "Cmcm", "property": "relaxed structure and formation energy", "method": {"name": "r²SCAN+rVV10", "program": "dft"}, "notes": ["A learned potential took the relaxation's first steps, and DFT finished it. No distortion of lower symmetry was looked for, except any that an order of spins or orbitals brings, so the crystal may be unstable against one.", "The hull is built from a list of measured and predicted phases of these elements, in the same method. Most of those were relaxed by a learned potential and then loosely by DFT, which in a few left the potential's cell as it was.", "A label such as Cl1 counts that element's sites, in the structure's order.", "The formation energy is relative to bcc Rb, hcp Cd and Cl₂ molecules.", "Our list of phases has no other structure of this formula, so none was compared.", "The gap of a halide in r²SCAN+rVV10 is typically 25 to 35% too narrow, by our tests."], "values": {"formation_energy_eV_per_atom": -1.648, "energy_above_hull_meV_per_atom": 31, "cohesive_energy_eV_per_atom": 2.9, "band_gap_eV": 3.45, "gap_is_direct": false, "least_direct_gap_eV": 3.57, "density_g_per_cm3": 3.84, "volume_Å3_per_atom": 26.36, "magnetic_order": "none", "dimensions_of_bonding": 3, "is_polar": false, "nearest_neighbours_Å": {"Cd–Cl": 2.56, "Rb–Cl": 3.25}, "neighbours": {"Rb": "9 Cl at 3.25 to 3.78 Å [2 more Cl at 4.14 Å]", "Cd": "6 Cl at 2.56 to 2.74 Å [CdCl₆ octahedron, angles 84 to 99°]", "Cl1": "2 Cd at 2.63 Å (143° apart) and 3 Rb (1 at 3.32 and 2 at 3.78 Å)", "Cl2": "3 Cd (1 at 2.61 and 2 at 2.74 Å) and 1 Rb at 3.40 Å", "Cl3": "2 Cd at 2.56 and 2.60 Å (96° apart) and 2 Rb at 3.25 Å"}, "shortest_distances_of_other_pairs_Å": {"Cd–Cd": 3.84}, "lowest_mixture_of_other_formulas": [{"formula": "RbCdCl3", "space_group": "Pnma", "share_of_atoms": 0.625, "formation_energy_eV_per_atom": -1.829, "structure_is_from": "the Materials Project"}, {"formula": "CdCl2", "space_group": "R-3m", "share_of_atoms": 0.375, "formation_energy_eV_per_atom": -1.429, "structure_is_from": "the Materials Project"}], "energy_above_that_mixture_meV_per_atom": 31}, "structure": {"cell": {"a": 5.438, "b": 11.889, "c": 13.048}, "sites": [["Rb", "4c", 0, 0.0031, 0.25], ["Cd", "8f", 0, 0.352, 0.0585], ["Cl", "4c", 0, 0.2824, 0.25], ["Cl", "8f", 0, 0.1577, 0.5341], ["Cl", "8f", 0, 0.4446, 0.6219]], "relaxed_in": "r²SCAN+rVV10", "before_relaxation": {"source": "a calculated one from the Alexandria database", "space_group": "Cmcm", "cell": {"a": 5.587, "b": 12.389, "c": 13.233}, "sites": [["Rb", "4c", 0, 0.0154, 0.25], ["Cd", "8f", 0, 0.3524, 0.0571], ["Cl", "4c", 0, 0.2862, 0.25], ["Cl", "8f", 0, 0.1643, 0.5332], ["Cl", "8f", 0, 0.4504, 0.6205]]}}, "notes_on_the_results": {"notes": ["Through its 6 Cl, Cd shares edges with 3 Cd, and corners with 3 Cd (Cd–Cl–Cd 143 to 166°). That count leaves out Rb.", "No moments survive from a start with parallel spins.", "The band gap is indirect, from the zone-boundary point k = (0, 1, 0) to Γ. The least direct gap lies at Γ. Here k is in the reciprocal axes of the conventional cell."], "on_the_method": {"known_error": "On compounds with a large volume per atom in our tests, it missed measured formation enthalpies by 0.06 eV per atom and volumes by 1.7% on average. Its competing phases and elements may have used any of our builds. Put on one zero, their energies agreed within 0.13 meV per atom in nine of ten, but about one magnetic run in fifty ended in another state."}}, "run_times": {"relaxation_and_ground_state": ["The learned potential PET-MAD, first guess at the structure, which DFT may not use (16 atoms): 10 s on 4 vCPUs (AMD EPYC).", "r²SCAN+rVV10 single point, 2 runs (16 atoms): 18 s (120 k-points) and 21 s (24 k-points, spin-polarised) on 4 vCPUs.", "r²SCAN+rVV10 relaxation (16 atoms, 24 k-points, 5 steps): 68 s on 4 vCPUs (AMD EPYC 7R43).", "r²SCAN+rVV10 single point with band energies, 2 runs (16 atoms, 24 k-points): 18 s (bands at 21 k-points) and 41 s (bands at 50 k-points) on 4 vCPUs (Intel Xeon 6975P-C).", "Together these used 12 vCPU-minutes."]}}